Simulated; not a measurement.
{"formula": "ScSi2", "space_group": "Cmcm", "property": "Bader charges", "method": {"name": "r²SCAN, with Bader's analysis of the density", "program": "our DFT code", "known_error": "In our tests on over 100 crystals, our DFT code's and VASP's mean charges of an element differed by 0.01 e in the median, and by about 0.3 e at most, in perchlorates, where our DFT code's match a calculation with all the electrons."}, "notes": ["Sites are numbered by element in the order of the structure's list, and are given only where an element's atoms differ by 0.05 e or more.", "A Bader charge is not an oxidation state: in a salt it's usually smaller, and in an alloy it also counts how the atoms share the space.", "Our own script averages the atoms' charges, and gives any maximum of the density on a bond between two like atoms of a non-metal or metalloid to those atoms.", "Electrons between the atoms, as in an electride, count as an atom's unless the density has a maximum there."], "structure": {"cell": {"a": 3.742, "b": 14.718, "c": 3.668}, "sites": [["Sc", "4c", 0, 0.1031, 0.25], ["Si", "4c", 0, 0.4495, 0.25], ["Si", "4c", 0, 0.7492, 0.25]], "relaxed_in": "r²SCAN", "starting_structure": "a calculated one from the Open Quantum Materials Database"}, "values": {"mean_charges_e": {"Sc": 1.48, "Si": -0.74}, "charges_of_unlike_sites_e": {"Si1": -0.91, "Si2": -0.57}, "mean_basin_volumes_Å3": {"Sc": 10.6, "Si": 19.9}}, "ground_state": {"method": "r²SCAN", "program": "our DFT code", "energy_above_hull_meV_per_atom": 73, "magnetic_order": "none"}, "run_times": {"this_property": ["Our DFT code, r²SCAN single point with Bader charges (6 atoms, 896 k-points): 18 s on 4 vCPUs (AMD EPYC)."]}}